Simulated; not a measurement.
{"formula": "Ta3VMo", "space_group": "C2/m", "property": "Bader charges", "method": {"name": "r²SCAN, with Bader's analysis of the density", "program": "our DFT code", "known_error": "In our tests on over 100 crystals, our DFT code's and VASP's mean charges of an element differed by 0.01 e in the median, and by about 0.3 e at most, in perchlorates, where our DFT code's match a calculation with all the electrons."}, "notes": ["Sites are numbered by element in the order of the structure's list, and are given only where an element's atoms differ by 0.05 e or more.", "A Bader charge is not an oxidation state: in a salt it's usually smaller, and in an alloy it also counts how the atoms share the space.", "Our own script averages the atoms' charges, and gives any maximum of the density on a bond between two like atoms of a non-metal or metalloid to those atoms.", "Electrons between the atoms, as in an electride, count as an atom's unless the density has a maximum there.", "The values leave out spin–orbit coupling.", "The remaining notes are on the crystal's structure and ground state.", "r²SCAN can give a metal moments that are too large, or that the real one lacks, and can choose the wrong order."], "structure": {"cell": {"a": 13.261, "b": 4.547, "c": 5.607, "beta": 97.6}, "sites": [["Ta", "4i", 0.0065, 0, 0.2543], ["Ta", "4i", 0.202, 0, 0.6513], ["Ta", "4i", 0.395, 0, 0.0471], ["V", "4i", 0.4049, 0, 0.5433], ["Mo", "4i", 0.1994, 0, 0.1548]], "relaxed_in": "r²SCAN", "starting_structure": "a calculated one from the Alexandria database"}, "values": {"mean_charges_e": {"Ta": 0.13, "V": 0.4, "Mo": -0.81}, "charges_of_unlike_sites_e": {"Ta1": -0.06, "Ta2": 0.29, "Ta3": 0.17}, "mean_basin_volumes_Å3": {"Ta": 17.5, "V": 12.6, "Mo": 18.6}}, "ground_state": {"method": "r²SCAN", "program": "our DFT code", "energy_above_hull_meV_per_atom": 48, "magnetic_order": "antiferromagnetic"}, "run_times": {"this_property": ["Our DFT code, r²SCAN single point with Bader charges (20 atoms, 288 k-points, spin-polarised): 2.5 min on 16 vCPUs (AMD EPYC)."]}}